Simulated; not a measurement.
{"formula": "Mg4ScNb3N8", "space_group": "R-3m", "property": "band gap", "method": {"name": "HSE06, without phonons or spin–orbit coupling", "program": "dft", "known_error": "In our tests HSE06 closed several narrow gaps, of up to 0.3 eV, and an optical one of 0.75 eV. A zero can also be false where the real crystal has a lower symmetry."}, "notes": ["The calculation keeps the crystal's symmetry, so it could miss a gap that needs orbitals or charges to order, or atoms to pair."], "structure": {"cell": {"a": 6.178, "c": 15.298}, "sites": [["Mg", "3a", 0, 0, 0], ["Mg", "9e", 0.5, 0, 0], ["Sc", "3b", 0, 0, 0.5], ["Nb", "9d", 0.5, 0, 0.5], ["N", "6c", 0, 0, 0.2476], ["N", "18h", 0.1629, 0.8371, 0.0871]], "relaxed_in": "r²SCAN", "starting_structure": "a calculated one from the Alexandria database"}, "values": {"band_gap_eV": 0.0}, "ground_state": {"method": "r²SCAN", "program": "dft", "energy_above_hull_meV_per_atom": 57, "band_gap_eV": 0.0, "magnetic_order": "none"}, "notes_on_the_results": {"notes": ["The remaining notes are on the crystal's structure and ground state.", "The ground state's Fermi level lies about 1.1 eV above a gap of about 0.5 eV, with 2 electrons between them for every 16 atoms."]}, "run_times": {"this_property": ["HSE06 single point with band energies (16 atoms, 108 k-points, bands at 5 k-points): 39 s on 16 vCPUs (AMD EPYC).", "HSE06 single point (16 atoms, 108 k-points): 24 s on 16 vCPUs (AMD EPYC).", "Together these used 17 vCPU-minutes."]}}